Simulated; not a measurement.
{"formula": "Sb2Se3", "space_group": "Pnma", "property": "spin–orbit splittings at the band edges", "method": {"name": "r²SCAN with spin–orbit coupling", "program": "dft", "known_error": "In our tests on 11 semiconductors with no atom heavier than tellurium, r²SCAN's split-off energies were typically 5% under the measured ones (in Carrier and Wei, arXiv:cond-mat/0403409), while its gaps are usually too narrow, and its spin splittings have had only one test against measurement (Sakano et al., arXiv:1205.3005)."}, "notes": ["The bands, and so the gap, were made self-consistent with spin–orbit coupling, with no atom moved.", "The crystal has an inversion, which with time reversal keeps every level twofold, so no band's spins are split.", "The remaining notes are on the crystal's structure and ground state.", "A crystal with this formula and space group has been made, but this one began from another, predicted structure, and needn't have the same arrangement of atoms.", "Without spin–orbit coupling, a narrow gap in r²SCAN+rVV10 of a compound of Sb, Te, Hg or Tl can be too wide as well as too narrow."], "caution": "The crystal's structure or ground state is in some doubt; see the notes after the results.", "values": {"r²SCAN_gap_without_the_coupling_eV": 0.63, "r²SCAN_gap_with_the_coupling_eV": 0.57, "valence_top_at": "Γ", "conduction_bottom_at": "Γ", "valence_spin_splitting_meV": 0, "valence_spin_splitting_coefficient_α_eV_Å": 0, "conduction_spin_splitting_meV": 0, "conduction_spin_splitting_coefficient_α_eV_Å": 0}, "measured": ["Measured: band gap 1.16 eV (indirect, optical absorption threshold).", "Measured: band gap 1.2 eV (300 K).", "Measured: band gap 1.2 eV (orthorhombic)."], "structure": {"cell": {"a": 12.557, "b": 3.818, "c": 12.446}, "sites": [["Sb", "4c", 0.034, 0.25, 0.2383], ["Sb", "4c", 0.2453, 0.25, 0.442], ["Se", "4c", -0.015, 0.25, 0.6163], ["Se", "4c", 0.1109, 0.25, 0.961], ["Se", "4c", 0.2404, 0.25, 0.2336]], "relaxed_in": "r²SCAN+rVV10", "starting_structure": "a calculated one from the Materials Project"}, "ground_state": {"method": "r²SCAN+rVV10", "program": "dft", "energy_above_hull_meV_per_atom": 67, "magnetic_order": "none"}, "notes_on_the_results": {"notes": ["Without the coupling, neither edge is a threefold level that lies clear of the other bands, so no split-off energy is given.", "The remaining notes are on the crystal's structure and ground state.", "The crystal's relaxation moved far from the starting structure.", "The crystal lies 67 meV per atom above another structure of this formula, a measured one (COD 1537807) in space group Pnma too but with its atoms arranged differently."]}, "run_times": {"this_property": ["r²SCAN single point (20 atoms, 20 k-points): 18 s on 4 vCPUs (AMD EPYC).", "r²SCAN single point (20 atoms, 90 k-points): 13 s on 16 vCPUs (AMD EPYC).", "r²SCAN single point with band energies (20 atoms, 40 k-points, bands at 74 k-points): 29 s on 16 vCPUs (AMD EPYC).", "r²SCAN single point with band energies (20 atoms, 40 k-points, bands at 4 k-points): 22 s on 4 vCPUs (AMD EPYC).", "r²SCAN+SOC single point with band energies (20 atoms, 32 k-points, with a search for the band edges over many further k-points): 28 s on 16 vCPUs (AMD EPYC).", "Together these used 21 vCPU-minutes."]}}